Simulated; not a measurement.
{"formula": "Ca2TiSnSi2O10", "space_group": "P-1", "property": "effective masses", "method": {"name": "r²SCAN without spin–orbit coupling or phonons, as the bare bands' conductivity masses, averaged over each edge's carriers at 300 K", "program": "The DFT code and BoltzTraP2 26.3.1"}, "notes": ["A carrier's mass is the harmonic mean over directions.", "The distance to the next band is the least at one k-point, among the states within 0.1 eV of the edge.", "Values are capped at 50 mₑ. A heavier mass is only rough, and the interpolation's noise can make it far too light.", "Coordinates of k are in the reciprocal axes of the conventional cell.", "The remaining notes are on the crystal's structure and ground state.", "In a wide-gap oxide of Ti, V, Nb, Ta, Mo or W, the gap in r²SCAN is typically 0 to 15% below the measured edge of absorption, by our tests."], "caution": "Some of these results are doubtful; see the notes after them.", "values": {"electron_mass_mₑ": 5.3, "electron_masses_by_direction_mₑ": {"along a": 1.8, "at 20° from the normal to the ac plane": "over 50", "at 10° from [01−1]": "over 50"}, "electron_density_of_states_mass_mₑ": 12, "effective_density_of_conduction_states_at_300_K_per_cm3": 1e+21, "conduction_bottom_at": "zone-boundary point k = (0, 0.5, 0)", "distance_to_the_next_conduction_band_eV": 0.29, "hole_mass_mₑ": 4.7, "hole_masses_by_direction_mₑ": {"at 6° from [110]": 2.8, "at 5° from the normal to the ab plane": 4.7, "at 3° from [1−10]": 16}, "hole_density_of_states_mass_mₑ": 7.3, "effective_density_of_valence_states_at_300_K_per_cm3": 5e+20, "valence_top_at": "zone-boundary point k = (0, 0.5, −0.5)", "distance_to_the_next_valence_band_eV": 0.1}, "structure": {"cell": {"a": 5.462, "b": 5.534, "c": 7.132, "alpha": 104.47, "beta": 103.35, "gamma": 106.02}, "sites": [["Ca", "2i", 0.3334, 0.6666, 0.2245], ["Ti", "1a", 0, 0, 0], ["Sn", "1b", 0, 0, 0.5], ["Si", "2i", 0.3211, 0.6837, 0.7513], ["O", "2i", 0.0799, 0.9243, 0.2405], ["O", "2i", 0.1001, 0.6843, 0.8735], ["O", "2i", 0.2682, 0.3871, 0.5994], ["O", "2i", 0.3222, 0.8879, 0.6206], ["O", "2i", 0.386, 0.2418, 0.0783]], "relaxed_in": "r²SCAN", "starting_structure": "a calculated one from the Materials Project"}, "ground_state": {"method": "r²SCAN", "program": "dft", "energy_above_hull_meV_per_atom": 1, "magnetic_order": "none"}, "notes_on_the_results": {"notes": ["Electrons, whose edge lies at the zone-boundary point k = (0, 0.5, 0): 1.79 mₑ along a, 190 at 20° from the normal to the ac plane and 420 at 10° from [01−1], with a harmonic mean of 5.29. Their density-of-states mass, with all bands and valleys, is 11.8 mₑ. At the edge's own wavevector, the next band lies 0.49 eV higher. Among the states within 0.1 eV of the edge, that vertical distance falls to about 0.29 eV."], "on_the_method": {"known_error": "We have no test on bands as narrow as its electrons' and holes', whose masses depend strongly on the functional, and whose real carriers often hop as small polarons."}}, "run_times": {"this_property": ["r²SCAN single point with band energies, 4 runs (16 atoms, 60 k-points): from 11 s to 25 s (both of those: bands at 320 k-points) on 16 vCPUs (AMD EPYC), summing to 69 s.", "BoltzTraP2, band interpolation and Boltzmann transport (16 atoms, 7 bands, 433 irreducible k-points): 5 s on 4 vCPUs (AMD EPYC).", "Together these used 19 vCPU-minutes."]}}